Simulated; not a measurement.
{"formula": "Ag6In3Ga2", "space_group": "P-1", "property": "plasma frequency and Fermi velocity", "method": {"name": "r²SCAN", "program": "The DFT code and BoltzTraP2 26.3.1", "known_error": "In our tests on 28 metals, its plasma frequencies missed the measured ones by 13% in the median and were mostly too high, most of all in the magnets Fe and FeSn, at 1.7 and 2.6 times the measured."}, "notes": ["BoltzTraP2 interpolated the bands from 11989 irreducible k-points. The sums over the Fermi surface are at 300 K, without spin–orbit coupling. The plasma frequency is Drude's, unscreened. All electrons are taken to have one mean free path λ, which isn't calculated. Correlations that make electrons heavier are left out."], "structure": {"cell": {"a": 5.197, "b": 6.762, "c": 7.182, "alpha": 70.08, "beta": 67.93, "gamma": 75.77}, "sites": [["Ag", "2i", 0.0864, 0.7884, 0.6409], ["Ag", "2i", 0.0961, 0.6103, 0.2887], ["Ag", "2i", 0.4193, 0.9416, 0.2203], ["In", "1a", 0, 0, 0], ["In", "2i", 0.3083, 0.4231, 0.9211], ["Ga", "2i", 0.3666, 0.2124, 0.4544]], "relaxed_in": "r²SCAN", "starting_structure": "a calculated one from the Alexandria database"}, "values": {"plasma_frequency_eV": 5.38, "rms_fermi_velocity_1e5_m_per_s": 9.03, "resistivity_times_mean_free_path_1e-16_ohm_m2": 16.2, "lowest_plasma_frequency_eV": 4.65, "highest_plasma_frequency_eV": 6.14, "resistivity_times_mean_free_path_along_best_axis_1e-16_ohm_m2": 13.1, "resistivity_times_mean_free_path_along_worst_axis_1e-16_ohm_m2": 20.5}, "ground_state": {"method": "r²SCAN", "program": "dft", "energy_above_hull_meV_per_atom": 67, "magnetic_order": "none"}, "notes_on_the_results": {"notes": ["The plasma frequency is 6.14 eV at 11° from the normal to the ac plane, 5.25 at 14° from [101] and 4.65 at 12° from [10−1], with a root mean square of 5.38. On their own k-mesh, these sums have 0.27 states per eV and atom at the Fermi level.", "The resistivity times λ is 13.1 × 10⁻¹⁶ Ω m² at 12° from the normal to the ac plane, 16.9 at 15° from [101] and 20.5 at 12° from [10−1], with a harmonic mean of 16.2."]}, "run_times": {"this_property": ["r²SCAN single point with band energies, 24 runs (11 atoms, 240 k-points): from 31 s (bands at 169 k-points) to 1.9 min (bands at 999 k-points) on 16 vCPUs (Intel Xeon), summing to 24 min.", "BoltzTraP2, band interpolation and Boltzmann transport, 3 runs (11 atoms, 5 bands): from 8 s (169 irreducible k-points) to 17 s (1,406 irreducible k-points) on 4 vCPUs (AMD EPYC), summing to 37 s.", "BoltzTraP2, band interpolation and Boltzmann transport, 2 runs (11 atoms, 5 bands): 39 s (4,200 irreducible k-points) and 7.1 min (11,989 irreducible k-points) on 32 vCPUs (Intel Xeon).", "Together these used 10 vCPU-hours."]}}